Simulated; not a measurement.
{"formula": "FeAgGa", "space_group": "P4/nmm", "property": "relaxed structure and formation energy", "method": {"name": "r²SCAN", "program": "dft", "known_error": "On magnetic metals in our tests, it missed measured formation enthalpies by 0.08 eV per atom and volumes by 2% on average. Its competing phases and elements may have used any of our builds. Put on one zero, their energies agreed within 0.13 meV per atom in nine of ten, but about one magnetic run in fifty ended in another state."}, "notes": ["A learned potential took the relaxation's first steps, and DFT finished it. No distortion of lower symmetry was looked for, except any that an order of spins or orbitals brings, so the crystal may be unstable against one.", "The hull is built from a list of measured and predicted phases of these elements, in the same method. Most of those were relaxed by a learned potential and then loosely by DFT, which in a few left the potential's cell as it was.", "In our tests the cohesive energies of 22 transition metals missed by 0.4 eV per atom on average, and a compound carries its elements' errors in proportion.", "The states at the Fermi level are averaged over about 0.1 eV.", "The formation energy is relative to ferromagnetic bcc Fe, fcc Ag and α-Ga.", "Our list of phases has no other structure of this formula, so none was compared.", "r²SCAN puts the magnetic metals Cr, Fe and Co too low in energy beside many of their compounds, so one that has been made can seem unstable, most of all where that element is among its competing phases. In our tests, the formation energies of CoSb, Co₂P, Zr₂Co, HfCo₂, FeGe, FeSi and Cr₃Si lay about 0.1 to 0.2 eV per atom above measured ones, but those of Pt's alloys with Cr or Fe (CrPt₃, FePt, FePt₃ and Fe₃Pt) lay about as far below.", "r²SCAN can give a metal moments that are too large, or that the real one lacks, and can choose the wrong order."], "structure": {"origin_choice": 2, "cell": {"a": 2.999, "c": 9.67}, "sites": [["Fe", "2c", 0.25, 0.25, 0.0659], ["Ag", "2c", 0.25, 0.25, 0.3956], ["Ga", "2c", 0.25, 0.25, 0.7918]], "relaxed_in": "r²SCAN", "before_relaxation": {"source": "a calculated one from the Alexandria database", "space_group": "P4/nmm", "origin_choice": 2, "cell": {"a": 3.022, "c": 9.711}, "sites": [["Fe", "2c", 0.25, 0.25, 0.066], ["Ag", "2c", 0.25, 0.25, 0.3943], ["Ga", "2c", 0.25, 0.25, 0.7937]]}}, "values": {"formation_energy_eV_per_atom": -0.039, "energy_above_hull_meV_per_atom": 38, "cohesive_energy_eV_per_atom": 3.5, "band_gap_eV": 0.0, "states_at_fermi_level_per_eV_per_atom": 0.28, "unenhanced_sommerfeld_coefficient_mJ_per_K2_per_mol_of_atoms": 0.66, "density_g_per_cm3": 8.91, "volume_Å3_per_atom": 14.5, "magnetic_order": "ferromagnetic", "kind_of_order_is_decided_in_this_method": true, "net_moment_μB_per_formula_unit": 2.41, "dimensions_of_bonding": 3, "is_polar": false, "nearest_neighbours_Å": {"Fe–Fe": 2.47, "Fe–Ga": 2.53, "Ag–Ga": 2.79}, "neighbours": {"Fe": "4 Fe at 2.47 Å and 5 Ga (4 at 2.53 and 1 at 2.65 Å)", "Ag": "4 Ga at 2.79 Å and 8 Ag (4 at 2.93 and 4 at 3.00 Å)", "Ga": "5 Fe (4 at 2.53 and 1 at 2.65 Å), 4 Ag at 2.79 Å and 4 Ga at 3.00 Å"}, "shortest_distances_of_other_pairs_Å": {"Fe–Ag": 3.19}, "lowest_mixture_of_other_formulas": [{"formula": "Fe3Ga4", "space_group": "C2/m", "share_of_atoms": 0.518, "formation_energy_eV_per_atom": -0.113, "structure_is_from": "the Materials Project"}, {"formula": "Ag", "share_of_atoms": 0.333}, {"formula": "Fe3Ga", "space_group": "Pm-3m", "share_of_atoms": 0.148, "formation_energy_eV_per_atom": -0.126, "structure_is_from": "the Materials Project"}], "energy_above_that_mixture_meV_per_atom": 38}, "run_times": {"relaxation_and_ground_state": ["The learned potential PET-OMat, first guess at the structure, which DFT may not use (6 atoms): 11 s on 4 vCPUs (AMD EPYC).", "r²SCAN single point, 13 runs: from 4 s (6 atoms, 392 k-points, light settings) to 50 s (12 atoms, 196 k-points, spin-polarised, light settings) on 4 vCPUs, summing to 3.3 min.", "r²SCAN single point, 6 runs (spin-polarised): from 10 s (12 atoms, 576 k-points) to 26 s (24 atoms, 288 k-points) on 16 vCPUs, summing to 2.0 min.", "r²SCAN relaxation, 7 runs (spin-polarised): from 13 s (6 atoms, 1,014 k-points, 4 steps) to 60 s (24 atoms, 288 k-points, 5 steps) on 16 vCPUs, summing to 3.5 min.", "r²SCAN relaxation (6 atoms, 400 k-points, spin-polarised, 5 steps): 55 s on 4 vCPUs (Intel Xeon).", "r²SCAN single point with band energies (6 atoms, 1,152 k-points, bands at 247 k-points, spin-polarised): 8 s on 16 vCPUs (AMD EPYC).", "Together these used 1.8 vCPU-hours."]}}